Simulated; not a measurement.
{"formula": "MoCr2Pt8", "space_group": "C2/m", "property": "magnetocrystalline anisotropy and orbital moments", "method": {"name": "r²SCAN with spin–orbit coupling, in the projected form, by second variation, summed by tetrahedra", "program": "dft", "known_error": "On 20 ferromagnetic metals in our tests, given their measured structures and orders, it had the measured easy direction for 16 and the anisotropy constant within a factor of two for 10, but another order can reverse its sign. r²SCAN has no unique form for spins that can tilt. On 60 random magnets with small cells, in the DFT code but with smearing, older PAW data and coarser k-meshes, the spin–orbit part in its multicollinear form, which we trust less, differed from the projected form's by a median of 21%, and had the other sign for 6. In the projected form, second variation came within 10% of self-consistent runs for 56 of the 58 of those that had both."}, "notes": ["In the calculated order, spins are opposed in all of the Cr–Cr pairs at 2.84 Å and in none at 3.93 Å. The real crystal's pattern can be another.", "With so heavy an element, second variation can be a third off a self-consistent result.", "The anisotropy is for 0 K, and includes the dipolar energy. We haven't tested the orbital moments against measurements.", "An element's sites are numbered as they come in the structure.", "The remaining notes are on the crystal's structure and ground state.", "r²SCAN puts the magnetic metals Cr, Fe and Co too low in energy beside many of their compounds, so one that has been made can seem unstable, most of all where that element is among its competing phases.", "r²SCAN can give a metal moments that are too large, or that the real one lacks, and can choose the wrong order."], "values": {"anisotropy_constant_MJ_per_m3": 5.98, "anisotropy_energy_meV_per_magnetic_atom": 3.1, "easy_axis": "[0.12 0 1]", "hard_axis": "[1 0 0.03]", "direction_is_clear_of_the_k_point_error": true, "orbital_moments_μB": {"spins along [0.12 0 1]": {"Cr": 0.09, "Pt1": 0.027, "Pt2": 0.024, "Pt3": -0.023, "Pt4": 0.002}, "spins along b": {"Cr": 0.078, "Pt1": 0.008, "Pt2": -0.004, "Pt3": 0.005, "Pt4": -0.018}}}, "structure": {"cell": {"a": 14.026, "b": 3.927, "c": 6.222, "beta": 106.1}, "sites": [["Mo", "2a", 0, 0, 0], ["Cr", "4i", 0.2781, 0, 0.3647], ["Pt", "4i", 0.0968, 0, 0.4468], ["Pt", "4i", 0.1823, 0, 0.9181], ["Pt", "4i", 0.3639, 0, 0.8152], ["Pt", "4i", 0.4529, 0, 0.2712]], "relaxed_in": "r²SCAN", "starting_structure": "a calculated one from the Alexandria database"}, "ground_state": {"method": "r²SCAN", "program": "dft", "energy_above_hull_meV_per_atom": 40, "magnetic_order": "antiferromagnetic"}, "notes_on_the_results": {"notes": ["Spin–orbit coupling is added to the collinear state by second variation. In r²SCAN the spin moments within atomic spheres are Cr ±3.04, Pt1 ±0.06, Pt3 ±0.05 μB.", "The easiest direction is [0.12 0 1]. Spins along b cost 3.07 meV per magnetic atom more, and along [1 0 0.03], the hardest, 4.37. The barrier between the first two is K = 5.98 MJ/m³, to within about 0.21 from the k-points and how they are summed.", "In meV per magnetic atom, the energy along b less that along [0.12 0 1] is made of +2.88 from spin–orbit coupling in second variation with smearing, +0.21 from removing the smearing and −0.01 from the dipolar fields between the atoms (without a sample's shape). Half the change in each element's spin–orbit energy is Mo +0.04, Cr −0.19, Pt +2.58. That splits what two elements cause together equally between them, and would add up to the first part if second order were exact.", "Orbital moments are means over a site's atoms, projected on orthogonalised (Löwdin) atomic orbitals, in second variation, and positive where parallel to the atom's spin.", "The dipolar part is summed over the spin density of the run without spin–orbit coupling. It leaves out each atom's field on itself, taking an atom to be all the points that lie nearest to it.", "In its projected form, r²SCAN sees the spin density only along the direction that is being tested, so a tilt of the spins away from that direction has no exchange field.", "The finest k-mesh has 7,290 points. The directions' energies are summed on it by tetrahedra, which have no smearing but converge more slowly with the k-mesh. The density, the spin and orbital moments and the elements' shares have a Gaussian smearing of 0.1 eV. The PAW data and the cutoff, of 627 eV, are the defaults of the DFT code."]}, "run_times": {"this_property": ["r²SCAN single point (11 atoms, 270 k-points, spin-polarised): 2.4 min on 8 vCPUs (Intel Xeon).", "NumPy and SciPy, dipolar sum over the spin density: 8 s on 8 vCPUs (Intel Xeon).", "r²SCAN single point with force-theorem magnetic anisotropy, continued from the converged state, 2 runs (11 atoms, 270 k-points, spin-polarised): 19 min (2,160-point k-mesh for the non-self-consistent bands) and 33 min (7,290-point k-mesh for the non-self-consistent bands) on 8 vCPUs (Intel Xeon).", "Together these used 7.4 vCPU-hours."]}}